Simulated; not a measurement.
{"formula": "Cu2ZrTeSeS", "space_group": "C2/m", "property": "spin–orbit splittings at the band edges", "method": {"name": "r²SCAN with spin–orbit coupling", "program": "dft", "known_error": "In our tests on 11 semiconductors with no atom heavier than tellurium, r²SCAN's split-off energies were typically 5% under the measured ones (in Carrier and Wei, arXiv:cond-mat/0403409), while its gaps are usually too narrow, and its spin splittings have had only one test against measurement (Sakano et al., arXiv:1205.3005)."}, "notes": ["The bands, and so the gap, were made self-consistent with spin–orbit coupling, with no atom moved.", "The crystal has an inversion, which with time reversal keeps every level twofold, so no band's spins are split.", "Coordinates of k are in the reciprocal axes of the conventional cell.", "The remaining notes are on the crystal's structure and ground state.", "r²SCAN puts Cu's and Ag's filled d levels too high, so such a compound's gap is typically 0.6 to 1.1 eV too narrow, and can close."], "values": {"r²SCAN_gap_without_the_coupling_eV": 0.18, "r²SCAN_gap_with_the_coupling_eV": 0.14, "valence_top_at": "Γ", "conduction_bottom_at": "zone-boundary point k = (0, 0, 0.5)", "valence_spin_splitting_meV": 0, "valence_spin_splitting_coefficient_α_eV_Å": 0, "conduction_spin_splitting_meV": 0, "conduction_spin_splitting_coefficient_α_eV_Å": 0}, "structure": {"cell": {"a": 19.97, "b": 3.934, "c": 7.288, "beta": 103.36}, "sites": [["Cu", "4i", 0.0506, 0, 0.155], ["Cu", "4i", 0.2888, 0, 0.5803], ["Zr", "4i", 0.3604, 0, 0.9678], ["Te", "4i", 0.252, 0, 0.2197], ["Se", "4i", 0.0719, 0, 0.8276], ["S", "4i", 0.4068, 0, 0.6901]], "relaxed_in": "r²SCAN", "starting_structure": "a calculated one from the Open Quantum Materials Database"}, "ground_state": {"method": "r²SCAN", "program": "dft", "energy_above_hull_meV_per_atom": 44, "magnetic_order": "none"}, "notes_on_the_results": {"notes": ["Without the coupling, neither edge is a threefold level that lies clear of the other bands, so no split-off energy is given."]}, "run_times": {"this_property": ["r²SCAN+SOC single point with band energies (12 atoms, 60 k-points, with a search for the band edges over many further k-points): 23 s on 16 vCPUs (AMD EPYC)."]}}